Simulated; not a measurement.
{"formula": "AcBi3S6", "space_group": "P2_1/m", "property": "point defect", "of": {"defect": "Bi vacancy", "site": ["Bi", "2e", 0.0551, 0.25, 0.1645]}, "method": {"name": "r²SCAN+rVV10 supercell at one k-point, searched from several starting structures in PBEsol, corrected for its size, and set against HSE06's band edges", "program": "VASP 6.6.1, with our DFT code for the band edges and the permittivity, and pydefect 0.10.1 for the correction", "known_error": "This sort of defect wasn't checked systematically, but donors' levels deeper than 0.1 eV were 0.4 eV from measured ones on average, and anion vacancies' 0.6 eV; formation energies were 0.5 eV off for Schottky and Frenkel pairs, nearly all in halides, and a like calculation of neutral oxygen vacancies was 0.8 eV off."}, "notes": ["Charges from +3 to −3 were calculated, in a supercell of 60 atoms whose images lie 11.6 Å apart. There, at one mean-value k-point, away from Γ, VASP relaxed 53 defect structures with PBEsol, and then, with r²SCAN+rVV10, the best at each charge that the defect held. A relaxation stops, often at its first step in the second functional, once it is predicted to gain under 4 meV more in the first or 8 meV in the second, and that gain is counted. One that runs out of steps may have up to 50 meV left. The size correction (after Kumagai and Oba) uses a static permittivity of 22 to 51 by axis. Of three sites it is on the one that is lowest at a charge of −3, by 0.35 and 0.37 eV in PBEsol. Its other charges were started only there, and on another site its levels may differ.", "At a charge of −1 or above, the vacancy's holes can bond the anions around it in many ways. So further starting structures brought those anions together, or moved one towards the empty site. The most promising new structures, if any, were also relaxed in r²SCAN+rVV10, and count where it finds them clearly lower. A still lower one isn't ruled out.", "The remaining notes are on the crystal's structure and ground state.", "Without spin–orbit coupling, the gap in r²SCAN+rVV10 of a compound of Pb, Bi or Po can be far wider than the real one, as it is in PbTe and Bi₂Te₃.", "With spin–orbit coupling a gap in r²SCAN+rVV10 is usually too narrow, so it needn't be nearer the real one than the gap without."], "caution": "Some of these results are doubtful; see the notes after them.", "values": {"host_band_gap_eV": 2.04, "stable_charges": null, "transition_levels": [{"charges": "+3/+1", "above_valence_band_eV": null, "below_conduction_band_eV": null}, {"charges": "+1/-3", "above_valence_band_eV": 0.93, "below_conduction_band_eV": 1.11}], "formation_energy_with_fermi_level_at_valence_band_top_eV": {"+3": 0.54, "+1": 1.09, "0": null, "-1": 3.22, "-3": 4.82}, "formation_energy_with_fermi_level_in_mid_gap_eV": 1.76, "growth_for_these_energies": {"favours_the_defect": "most", "chemical_potentials_from_elements_at_0_K_eV": {"Bi": -0.64}, "in_equilibrium_with": ["solid Bi₂S₃ from the Materials Project", "solid AcS₂ (structure by analogy)"]}, "opposite_growth": {"chemical_potentials_from_elements_at_0_K_eV": {"Bi": 0.0}, "in_equilibrium_with": ["elemental Bi"], "adds_to_formation_energy_eV": 0.64}}, "structure": {"cell": {"a": 11.604, "b": 4.088, "c": 11.766, "beta": 107.63}, "sites": [["Bi", "2e", 0.0551, 0.25, 0.1645], ["Bi", "2e", 0.3445, 0.25, 0.9042], ["Bi", "2e", 0.814, 0.25, 0.5206], ["Ac", "2e", 0.4545, 0.25, 0.3059], ["S", "2e", 0.0256, 0.25, 0.3835], ["S", "2e", 0.0996, 0.25, 0.9259], ["S", "2e", 0.3816, 0.25, 0.5353], ["S", "2e", 0.5745, 0.25, 0.8969], ["S", "2e", 0.6994, 0.25, 0.2486], ["S", "2e", 0.7572, 0.25, 0.7247]], "relaxed_in": "r²SCAN+rVV10", "starting_structure": "a calculated one from the Open Quantum Materials Database"}, "ground_state": {"method": "r²SCAN+rVV10", "program": "our DFT code", "energy_above_hull_meV_per_atom": 0, "magnetic_order": "none"}, "notes_on_the_results": {"notes": ["Aligned by the mean electrostatic potential, HSE06's valence-band top lies 0.29 eV below r²SCAN+rVV10's, and its conduction-band bottom 0.11 eV above r²SCAN+rVV10's, whose gap is 1.64 eV with the supercell's settings. These values leave out spin–orbit coupling, which narrows the ground state's gap by 0.62 eV. Unless it is said below, a deep level stays put while those edges move, so its depth changes by that edge's shift.", "The level (+1/−3) takes more than one electron at once, but the energy at a charge of −2 isn't settled, so a negative U isn't shown.", "At a charge of −3, its 6 nearest S (at first 2.70 to 3.00 Å away) move about 0.05 Å outwards. At a charge of +1, one S atom nearby moves 2.6 Å, into the empty site, and then has 2 S at 2.06 Å. At a charge of +3, one S atom nearby moves 3.3 Å, into the empty site, and then has 3 S at 2.02 to 2.20 Å.", "At a charge of −1 it or the atoms near it can rearrange, but the best such structure that was found seems to miss being stable by 0.27 eV (which isn't settled) where it comes nearest: one S atom nearby moves 1.3 Å, and then has 1 S at 2.07 Å, while one other S atom moves 0.8 Å.", "This method gives each carrier all of its band edge's move from r²SCAN to HSE06, or none of it, though a carrier may really take a part. Carriers that several atoms near the defect share are given none, which may leave the calculated state too low at a charge of 0. Carriers in a wide orbital are given all of it, which raises the calculated state by 0.3 eV at a charge of −2, and may be too much. So the energy at a charge of −2 turns on that, and isn't settled.", "These further numbers aren't settled. A state at a charge of +2 isn't counted, since this method can't put a further, loosely held hole on the same footing as the trapped first one. If it is counted, then by r²SCAN+rVV10's own states, at +3, +2, +1, 0, −1, −2 and −3, without the trapped one, (+3/+2) lies 0.13 eV above the valence-band top, and (+2/+1) lies 0.42 eV above the valence-band top. With the Fermi level at (+3/+1), the uncounted state at a charge of +2 lies 0.14 eV below the two that cross there. That leaves the list of stable charges and the level (+3/+1) unsettled. The distortion that traps the hole costs 0.47 eV, so that its light would peak at 1.23 eV.", "The charge +2 came out stable among r²SCAN's own states, so the level that skips it may be false.", "These numbers aren't settled, and are only for information. With the Fermi level at the valence-band top, the formation energy came out at 4.48 eV at a charge of −2. A localised carrier's energy is from an orbital of the distorted cell without it, and moves with its band edge from r²SCAN to HSE06. Counted from the valence-band top, the runs put the level (+3/+1) at 0.28 eV.", "With the Fermi level near enough to the conduction-band bottom its energy is below zero, so it would form until it had pushed the Fermi level back.", "At a charge of +3 it has in effect become S on Bi's site beside a vacancy of S. No barrier to that change was calculated, so a plain vacancy may persist, with other levels. Only the nearest neighbours are listed, so longer bonds may be left out.", "At some charges this defect may be lower with a carrier that traps itself beside it, since such a trap wasn't sought at every charge. So the values that this is likeliest to change aren't given, and the others are for the structures that were found."]}, "run_times": {"this_property": ["Our DFT code, r²SCAN single point, 2 runs (20 atoms): 63 s (18 k-points) and 72 s (84 k-points) on 4 vCPUs (Intel Xeon).", "Our DFT code, r²SCAN single point with band energies, 3 runs (20 atoms, 18 k-points): from 47 s (bands at 35 k-points) to 75 s (bands at 67 k-points) on 4 vCPUs (Intel Xeon), summing to 3.2 min.", "Our DFT code, r²SCAN single point with band energies (20 atoms, 48 k-points, bands at 4 k-points): 26 s on 16 vCPUs (Intel Xeon).", "Our DFT code, HSE06 single point with band energies (20 atoms, 15 k-points, bands at 3 k-points): 1.9 min on 32 vCPUs (Intel Xeon).", "Our DFT code, r²SCAN DFPT Γ-point phonons, permittivity and Born charges with their ground state (20 atoms, 36 k-points, 144-point k-mesh for the field's response in a reduced basis): 36 min on 16 vCPUs (Intel Xeon).", "Our DFT code, r²SCAN DFPT permittivity and Born charges with their ground state (20 atoms, 120 k-points, 384-point k-mesh for the field's response in a reduced basis): 20 min on 16 vCPUs (Intel Xeon).", "pydefect, finite-size charge corrections, 67 runs: 2 to 5 s each on 4 vCPUs, summing to 2.6 min.", "Its runs, timed or not, include those on the perfect crystal, and any on an element, but not those behind its hull of competing phases."]}}